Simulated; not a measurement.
{"formula": "FeRuSb4", "space_group": "P2/m", "property": "magnetic moments under pressure", "method": {"name": "r²SCAN, from cells of slightly less and more volume with the shape and atoms relaxed, at 0 K", "program": "dft", "known_error": "In our tests of r²SCAN on three strongly magnetic metals, the net moment's fall with pressure was within 12% of the measured one in two of them, but three times too small in YFe₂, and in 29 crystals whose d ln m/d ln V was 1 or more, another meta-GGA found no magnetic order in half, and typically differed by a factor of two in the rest."}, "notes": ["The values leave out spin–orbit coupling.", "The remaining notes are on the crystal's structure and ground state.", "r²SCAN puts the magnetic metals Cr, Fe and Co too low in energy beside many of their compounds, so one that has been made can seem unstable, most of all where that element is among its competing phases.", "r²SCAN can give a metal moments that are too large, or that the real one lacks, and can choose the wrong order."], "values": {"log_moment_slope_with_log_volume": 5.35, "hydrostatic_bulk_modulus_GPa": 86.8}, "structure": {"cell": {"a": 5.898, "b": 3.237, "c": 6.633, "beta": 89.82}, "sites": [["Fe", "1a", 0, 0, 0], ["Ru", "1h", 0.5, 0.5, 0.5], ["Sb", "2m", 0.1817, 0, 0.6458], ["Sb", "2n", 0.3089, 0.5, 0.1392]], "relaxed_in": "r²SCAN", "starting_structure": "a calculated one from the Open Quantum Materials Database"}, "ground_state": {"method": "r²SCAN", "program": "dft", "energy_above_hull_meV_per_atom": 44, "magnetic_order": "antiferromagnetic"}, "notes_on_the_results": {"notes": ["With 2% less and more volume (steps of 0.02 in ln V), and the shape and atoms relaxed, in the same magnetic order, the pressure changes by +1.87 and −1.60 GPa, which is a bulk modulus of 86.8 GPa. Each 1% of volume changes a by 0.21%, b by 0.52% and c by 0.27%, and the angles too.", "The integral of the spin density's size, which is 0.36 μB per atom, changes by −10.38% when squeezed and by +11.03% when stretched, so d ln m/d ln V is 5.35."]}, "run_times": {"this_property": ["r²SCAN relaxation in a fixed cell, 9 runs (12 atoms, 360 k-points, spin-polarised): from 31 s (1 step) to 1.9 min (4 steps) on 16 vCPUs, summing to 9.7 min."]}}